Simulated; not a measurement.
{"formula": "MgV2O6", "space_group": "Pbcn", "property": "point defect", "of": {"defect": "interstitial O"}, "method": {"name": "HSE06 supercell at one k-point, with the atoms held where r²SCAN left them after a search in PBEsol, and corrected for its size", "program": "VASP 6.6.1, with our DFT code for the band gap and the permittivities, and pydefect 0.10.1 for the correction", "known_error": "This sort of defect wasn't checked systematically, but donors' levels deeper than 0.1 eV were 0.3 eV from measured ones on average, and anion vacancies' 0.5 eV."}, "notes": ["Charges from +2 to −2 were calculated, in a supercell of 144 atoms whose images lie 11.1 Å apart. There, at one mean-value k-point, away from Γ, VASP relaxed 16 defect structures with PBEsol, and then, with r²SCAN, the best at each charge that the defect held. A relaxation stops, often at its first step in the second functional, once it is predicted to gain under 4 meV more in the first or 8 meV in the second, and that gain is counted. One that runs out of steps may have up to 50 meV left. The size correction (after Kumagai and Oba) uses a static permittivity of 17 to 29 by axis.", "VASP then ran HSE06 on six of the defect's structures and on the perfect cell, with the atoms held. Those are the states that were stable in r²SCAN or might become so, and the hybrid hasn't tested any other charge. The valence-band top is the perfect cell's highest level, moved by r²SCAN's step from its k-point to the true top, and the gap of 3.6 eV is HSE06's by our DFT code.", "Each charge's spin was chosen in PBEsol, at a k-point that splits degenerate levels, so a higher one may be the true one. Only its likeliest places were calculated, so a lower one may have been missed. Only the nearest neighbours are listed, so longer bonds may be left out.", "In such a compound of V, HSE06's gap may be too wide as well as too narrow, and the levels' depths err with it.", "The remaining notes are on the crystal's structure and ground state.", "A real form can lie above another if it is made at high pressure or temperature. DFT can also misrank two forms, as r²SCAN puts rutile above anatase, and hcp Co above bcc.", "In our tests on thirteen oxides of pentavalent V, the gap in r²SCAN was from 13% narrower than the measured one to 30% wider, and more often wider."], "caution": "Some of these results are doubtful; see the notes after them.", "values": {"host_band_gap_eV": 3.56, "stable_charges": null, "transition_levels": [{"charges": "+2/+1", "above_valence_band_eV": 1.17, "below_conduction_band_eV": 2.4}, {"charges": "+1/0", "above_valence_band_eV": 1.59, "below_conduction_band_eV": 1.97}, {"charges": "0/-1", "above_valence_band_eV": null, "below_conduction_band_eV": null}, {"charges": "-1/-2", "above_valence_band_eV": null, "below_conduction_band_eV": null}]}, "structure": {"cell": {"a": 13.548, "b": 5.57, "c": 4.8}, "sites": [["Mg", "4c", 0, 0.1825, 0.25], ["V", "8d", 0.1624, 0.3154, 0.7452], ["O", "8d", 0.0837, 0.1219, 0.6022], ["O", "8d", 0.0986, 0.401, 0.0476], ["O", "8d", 0.2464, 0.3617, 0.4021]], "relaxed_in": "r²SCAN", "starting_structure": "a calculated one from the Materials Project"}, "ground_state": {"method": "r²SCAN", "program": "our DFT code", "energy_above_hull_meV_per_atom": 21, "magnetic_order": "none"}, "notes_on_the_results": {"notes": ["The study in r²SCAN has these doubts. At a charge of −1, but for the move of the conduction-band bottom to HSE06's, electrons are bound hardly more deeply than in the perfect crystal, if at all, and may lie on the host. So that charge isn't counted. Whether a charge more negative than 0 is stable isn't known, since that turns on an energy that this method can't give. The hybrid ran only on its structures, so a level beside a charge of −1 isn't settled here either.", "As the Fermi level rises through the gap, the defect's charge seems to go from +2 to +1, then 0, then −1, then −2. (+2/+1) lies 1.17 eV above the valence-band top and 2.40 eV below the conduction-band bottom. (+1/0) lies 1.59 eV above the valence-band top and 1.97 eV below the conduction-band bottom. (0/−1) isn't settled, and came out 2.37 eV above the valence-band top and 1.20 eV below the conduction-band bottom. (−1/−2) isn't settled, and came out 3.49 eV above the valence-band top and 0.07 eV below the conduction-band bottom.", "Counting from the valence-band top, the study from r²SCAN's energies, in the same gap, has (+2/+1) at 1.01 eV; (+1/0) at 1.55 eV; (0/−1) at 2.71 eV; (−1/−2) at 2.78 eV. Not all of that study's levels are settled.", "At a charge of −2, it has 3 V at 1.92 to 2.09 Å and 3 O at 2.11 to 2.13 Å, and 2 O atoms have moved 0.7 to 0.8 Å away from it. At a charge of −1, with one unpaired electron and 76% of the atoms' spin on one V, it has 1 O at 1.43 Å. At a charge of 0, it has 1 O at 1.44 Å, and one O atom has moved 0.7 Å away from it. At a charge of +1, with one unpaired electron and 80% of the atoms' spin on two O, it has 1 O at 1.31 Å. At a charge of +2, it has 2 O at 1.43 to 1.54 Å.", "At a charge of 0, HSE06 leaves a force of 1.6 eV/Å, net of any in the perfect cell, on an atom, so that state might gain up to some tenths of an eV by relaxing.", "That near the conduction-band bottom, and at so high a charge, (−1/−2) may not lie in the gap at all, given the error of the correction for the cell's size.", "The remaining notes are on the crystal's structure and ground state.", "The crystal lies 21 meV per atom above another structure of this formula, one built by analogy with a form of NiV₂O₆, in space group C2/c.", "Another structure of this formula, a measured one (COD 1522587) in space group C2/m, lies 8 meV per atom below the crystal."]}, "run_times": {"this_property": ["Our DFT code, r²SCAN single point (36 atoms, 24 k-points): 20 s on 4 vCPUs (AMD EPYC).", "Our DFT code, HSE06 single point with band energies (36 atoms, 24 k-points, bands at 2 k-points): 2.7 min on 16 vCPUs (AMD EPYC).", "Our DFT code, r²SCAN single point with band energies (36 atoms, 64 k-points, bands at 4 k-points): 12 s on 16 vCPUs (AMD EPYC).", "Our DFT code, r²SCAN DFPT Γ-point phonons, permittivity and Born charges with their ground state (36 atoms, 40 k-points, further k-points of its own for the field's response): 2.1 min on 16 vCPUs (AMD EPYC).", "pydefect, finite-size charge corrections, 29 runs: 3 to 8 s each on 4 vCPUs, summing to 1.7 min.", "Its runs, timed or not, include those on the perfect crystal, and the semilocal search for the defect's structures."]}}